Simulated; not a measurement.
{"formula": "C12H6N18ORb2", "space_group": "C2/c", "property": "electric field gradients and quadrupole couplings", "method": {"name": "r²SCAN+rVV10", "program": "dft", "known_error": "In our tests on 74 crystals, 83 quadrupole couplings of various elements lay typically 10% from the measured ones, and within 25% four times in five, though small ones can be far off."}, "notes": ["The gradients are for atoms at rest. Vzz is the tensor's principal value of largest size. A coupling is the size of eQVzz/h, for the isotope's tabulated quadrupole moment Q (Stone, IAEA, INDC(NDS)-0833, 2021). A site's number counts its element's sites in the structure's order.", "Our tests had no ²H, and no ¹⁴N in a molecule. Where water or a CH₃, NH₃ or NH₄ group turns, a measured coupling is an average, and can be far smaller.", "The remaining notes are on the crystal's structure and ground state.", "The gap in r²SCAN+rVV10 is typically 20 to 30% too narrow, by our tests."], "caution": "Some of these results are doubtful; see the notes after them.", "values": {"sites": {"Rb": {"Vzz_1e21_V_per_m2": -3.92, "asymmetry": 0.43, "isotope": "87Rb", "quadrupole_coupling_size_MHz": 12.6, "highest_NQR_line_MHz": 6.52}, "C1": {"Vzz_1e21_V_per_m2": -2.89, "asymmetry": 0.16}, "C2": {"Vzz_1e21_V_per_m2": -2.98, "asymmetry": 0.09}, "C3": {"Vzz_1e21_V_per_m2": 1.95, "asymmetry": 0.67}, "C4": {"Vzz_1e21_V_per_m2": 2.21, "asymmetry": 0.95}, "C5": {"Vzz_1e21_V_per_m2": -3.04, "asymmetry": 0.13}, "C6": {"Vzz_1e21_V_per_m2": 2.29, "asymmetry": 0.79}, "O": {"Vzz_1e21_V_per_m2": -13.8, "asymmetry": 0.83, "isotope": "17O", "quadrupole_coupling_size_MHz": 8.57, "highest_NQR_line_MHz": 2.33}, "N1": {"Vzz_1e21_V_per_m2": -3.95, "asymmetry": 0.08, "Vzz_axis": "towards a neighbouring C", "isotope": "14N", "quadrupole_coupling_size_MHz": 1.95, "highest_NQR_line_MHz": 1.5}, "N2": {"Vzz_1e21_V_per_m2": -4.61, "asymmetry": 0.33, "Vzz_axis": "towards a neighbouring C", "isotope": "14N", "quadrupole_coupling_size_MHz": 2.28, "highest_NQR_line_MHz": 1.89}, "N3": {"Vzz_1e21_V_per_m2": 7.21, "asymmetry": 0.36, "Vzz_axis": "at 26° to its shortest bond (to C)", "isotope": "14N", "quadrupole_coupling_size_MHz": 3.56, "highest_NQR_line_MHz": 3.0}, "N4": {"Vzz_1e21_V_per_m2": -6.12, "asymmetry": 0.63, "Vzz_axis": "at 89° to the line to its nearest atom, an H", "isotope": "14N", "quadrupole_coupling_size_MHz": 3.02, "highest_NQR_line_MHz": 2.74}, "N5": {"Vzz_1e21_V_per_m2": -4.91, "asymmetry": 0.05, "Vzz_axis": "towards a neighbouring C", "isotope": "14N", "quadrupole_coupling_size_MHz": 2.42, "highest_NQR_line_MHz": 1.85}, "N6": {"Vzz_1e21_V_per_m2": 7.16, "asymmetry": 0.11, "Vzz_axis": "at 28° to its shortest bond (to C)", "isotope": "14N", "quadrupole_coupling_size_MHz": 3.54, "highest_NQR_line_MHz": 2.75}, "N7": {"Vzz_1e21_V_per_m2": -6.17, "asymmetry": 0.51, "Vzz_axis": "at 90° to the line to its nearest atom, an H", "isotope": "14N", "quadrupole_coupling_size_MHz": 3.05, "highest_NQR_line_MHz": 2.68}, "N8": {"Vzz_1e21_V_per_m2": 7.01, "asymmetry": 0.48, "Vzz_axis": "at 28° to its shortest bond (to C)", "isotope": "14N", "quadrupole_coupling_size_MHz": 3.47, "highest_NQR_line_MHz": 3.01}, "N9": {"Vzz_1e21_V_per_m2": -6.51, "asymmetry": 0.84, "Vzz_axis": "at 58° to its shortest bond (to C)", "isotope": "14N", "quadrupole_coupling_size_MHz": 3.22, "highest_NQR_line_MHz": 3.09}, "H1": {"Vzz_1e21_V_per_m2": 3.75, "asymmetry": 0.12, "isotope": "2H", "quadrupole_coupling_size_MHz": 0.259, "highest_NQR_line_MHz": 0.202}, "H2": {"Vzz_1e21_V_per_m2": 2.32, "asymmetry": 0.22, "isotope": "2H", "quadrupole_coupling_size_MHz": 0.16, "highest_NQR_line_MHz": 0.129}, "H3": {"Vzz_1e21_V_per_m2": 2.37, "asymmetry": 0.24, "isotope": "2H", "quadrupole_coupling_size_MHz": 0.164, "highest_NQR_line_MHz": 0.133}}}, "structure": {"cell": {"a": 19.989, "b": 5.003, "c": 21.23, "beta": 110.49}, "sites": [["Rb", "8f", 0.0928, 0.1686, 0.2175], ["C", "8f", 0.0206, 0.2833, 0.4528], ["C", "8f", 0.1222, 0.0703, 0.881], ["C", "8f", 0.1393, 0.3385, 0.5159], ["C", "8f", 0.2115, 0.102, 0.6135], ["C", "8f", 0.2289, 0.3646, 0.7949], ["C", "8f", 0.2382, 0.0577, 0.426], ["O", "4e", 0, 0.53, 0.25], ["N", "8f", 0.0378, 0.2021, 0.0643], ["N", "8f", 0.0639, 0.0567, 0.8426], ["N", "8f", 0.0819, 0.3973, 0.465], ["N", "8f", 0.1469, 0.1451, 0.5623], ["N", "8f", 0.1791, 0.3206, 0.747], ["N", "8f", 0.185, 0.1008, 0.9274], ["N", "8f", 0.1984, 0.4848, 0.5226], ["N", "8f", 0.2123, 0.0996, 0.1537], ["N", "8f", 0.2314, 0.2454, 0.3801], ["H", "8f", 0.0253, 0.3481, 0.7863], ["H", "8f", 0.1043, 0.0204, 0.5604], ["H", "8f", 0.1938, 0.365, 0.9873]], "relaxed_in": "r²SCAN+rVV10", "starting_structure": "a measured one from the Crystallography Open Database"}, "ground_state": {"method": "r²SCAN+rVV10", "program": "dft", "energy_above_hull_meV_per_atom": 141, "magnetic_order": "none"}, "notes_on_the_results": {"notes": ["By Löwdin's projections, N3's p orbital along the axis of Vzz holds 1.11 electrons, and the two across it 1.47 each on average; N6's p orbital along the axis of Vzz holds 1.12 electrons, and the two across it 1.48 each on average; N8's p orbital along the axis of Vzz holds 1.11 electrons, and the two across it 1.47 each on average. These counts move charge from anions to cations, so they compare only between sites with like neighbours, and to about 0.03 electron. In our tests such counts followed large changes of a gradient, but not always those of about 10%.", "Where the asymmetry is near 1, Vzz's sign and axis say little."]}, "run_times": {"this_property": ["r²SCAN+rVV10 single point with electric field gradients (78 atoms, 48 k-points): 38 s on 16 vCPUs (AMD EPYC).", "r²SCAN+rVV10 single point (78 atoms, 48 k-points): 70 s on 16 vCPUs (AMD EPYC).", "Together these used 29 vCPU-minutes."]}}